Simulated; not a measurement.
{"series": "surface segregation, as the crystal changes (dopant: Al; its sublattice: cation sites; face: (001)-2×2; cover: H)", "what_changes": "the crystal", "about": "These values are gathered from the members' own records, and the series may have further members that aren't given here. A pair of members is compared in the methods that have both. The methods disagree on it if two put it in opposite orders, each by more than any stated margin, and it's otherwise too close to tell if one is within that margin. Signs are counted likewise. A percentage is null where the mean size is within the margin. Agreement between methods doesn't show that they're right.", "quantities": [{"quantity": "the segregation energy from a deep layer to the lowest site in the outermost layer of the atoms that it replaces, with any cover left in place, in eV", "methods_and_checks": ["Plane-wave PAW DFT on slabs in the DFT code, with no zero-point terms. The structures were relaxed with r²SCAN+rVV10, and any other method is a single point on those. This sort of step missed our check against measurements. Against 6 measured segregation enthalpies on Si(001) and Ge(001), r²SCAN+rVV10 was off by 0.29 eV on average (53% of their mean size), and too low in 4. On the same structures the error was 0.30 eV (53%) in HSE06-D3(BJ), 0.26 eV (47%) in rev-vdW-DF2, 0.28 eV (51%) in RPBE. Of 9 differences over 0.3 eV between those cases, r²SCAN+rVV10 had the right sign in 8, and was off by 0.39 eV (72%) on average. The references are all one laboratory's, from growth that may not have reached equilibrium, and no compound was checked. RPBE has no dispersion term, so can put a state that dispersion binds, as it does a large adsorbed molecule, far too high. The methods' agreement is therefore also counted without it. "], "members": [{"member": "GaP", "r²SCAN+rVV10": 0.03, "HSE06-D3(BJ)": 0.03, "rev-vdW-DF2": 0.05, "RPBE": 0.05, "ωB97M-V": 0.03}, {"member": "InP", "r²SCAN+rVV10": 0.12, "HSE06-D3(BJ)": 0.12, "rev-vdW-DF2": 0.13, "RPBE": 0.09, "ωB97M-V": 0.13}], "agreement": {"margin": 0.03, "all methods but RPBE": {"on_each_member's_sign": {"agree": 1, "disagree": 0, "too_close_to_tell": 1}, "on_each_pair's_order": {"agree": 1, "disagree": 0}}, "all methods": {"on_each_member's_sign": {"agree": 1, "disagree": 0, "too_close_to_tell": 1}, "on_each_pair's_order": {"agree": 1, "disagree": 0}}, "HSE06-D3(BJ) against r²SCAN+rVV10": {"on_each_member's_sign": {"agree": 1, "disagree": 0, "too_close_to_tell": 1}, "on_each_pair's_order": {"agree": 1, "disagree": 0}, "mean_difference": 0.0, "mean_absolute_difference_as_percent_of_the_mean_size": 0.0, "mean_absolute_difference_in_changes_between_members_as_percent_of_their_mean_size": 0.0}, "rev-vdW-DF2 against r²SCAN+rVV10": {"on_each_member's_sign": {"agree": 1, "disagree": 0, "too_close_to_tell": 1}, "on_each_pair's_order": {"agree": 1, "disagree": 0}, "mean_difference": 0.015, "mean_absolute_difference_as_percent_of_the_mean_size": 20.0, "mean_absolute_difference_in_changes_between_members_as_percent_of_their_mean_size": 11.1}, "ωB97M-V against r²SCAN+rVV10": {"on_each_member's_sign": {"agree": 1, "disagree": 0, "too_close_to_tell": 1}, "on_each_pair's_order": {"agree": 1, "disagree": 0}, "mean_difference": 0.005, "mean_absolute_difference_as_percent_of_the_mean_size": 6.7, "mean_absolute_difference_in_changes_between_members_as_percent_of_their_mean_size": 11.1}, "RPBE against r²SCAN+rVV10": {"on_each_member's_sign": {"agree": 1, "disagree": 0, "too_close_to_tell": 1}, "on_each_pair's_order": {"agree": 1, "disagree": 0}, "mean_difference": -0.005, "mean_absolute_difference_as_percent_of_the_mean_size": 33.3, "mean_absolute_difference_in_changes_between_members_as_percent_of_their_mean_size": 55.6}}}, {"quantity": "the segregation energy from a deep layer to the lowest site in the second outermost layer of the atoms that it replaces, with any cover left in place, in eV", "methods_and_checks": ["Plane-wave PAW DFT on slabs in the DFT code, with no zero-point terms. The structures were relaxed with r²SCAN+rVV10, and any other method is a single point on those. This sort of step missed our check against measurements. Against 6 measured segregation enthalpies on Si(001) and Ge(001), r²SCAN+rVV10 was off by 0.29 eV on average (53% of their mean size), and too low in 4. On the same structures the error was 0.30 eV (53%) in HSE06-D3(BJ), 0.26 eV (47%) in rev-vdW-DF2, 0.28 eV (51%) in RPBE. Of 9 differences over 0.3 eV between those cases, r²SCAN+rVV10 had the right sign in 8, and was off by 0.39 eV (72%) on average. The references are all one laboratory's, from growth that may not have reached equilibrium, and no compound was checked. RPBE has no dispersion term, so can put a state that dispersion binds, as it does a large adsorbed molecule, far too high. The methods' agreement is therefore also counted without it. "], "members": [{"member": "GaP", "r²SCAN+rVV10": -0.02, "HSE06-D3(BJ)": -0.01, "rev-vdW-DF2": 0.0, "RPBE": 0.0, "ωB97M-V": -0.02}, {"member": "InP", "r²SCAN+rVV10": -0.2, "HSE06-D3(BJ)": -0.21, "rev-vdW-DF2": -0.19, "RPBE": -0.21, "ωB97M-V": -0.2}], "agreement": {"margin": 0.03, "all methods but RPBE": {"on_each_member's_sign": {"agree": 1, "disagree": 0, "too_close_to_tell": 1}, "on_each_pair's_order": {"agree": 1, "disagree": 0}}, "all methods": {"on_each_member's_sign": {"agree": 1, "disagree": 0, "too_close_to_tell": 1}, "on_each_pair's_order": {"agree": 1, "disagree": 0}}, "HSE06-D3(BJ) against r²SCAN+rVV10": {"on_each_member's_sign": {"agree": 1, "disagree": 0, "too_close_to_tell": 1}, "on_each_pair's_order": {"agree": 1, "disagree": 0}, "mean_difference": 0.0, "mean_absolute_difference_as_percent_of_the_mean_size": 9.1, "mean_absolute_difference_in_changes_between_members_as_percent_of_their_mean_size": 11.1}, "rev-vdW-DF2 against r²SCAN+rVV10": {"on_each_member's_sign": {"agree": 1, "disagree": 0, "too_close_to_tell": 1}, "on_each_pair's_order": {"agree": 1, "disagree": 0}, "mean_difference": 0.015, "mean_absolute_difference_as_percent_of_the_mean_size": 13.6, "mean_absolute_difference_in_changes_between_members_as_percent_of_their_mean_size": 5.6}, "ωB97M-V against r²SCAN+rVV10": {"on_each_member's_sign": {"agree": 1, "disagree": 0, "too_close_to_tell": 1}, "on_each_pair's_order": {"agree": 1, "disagree": 0}, "mean_difference": 0.0, "mean_absolute_difference_as_percent_of_the_mean_size": 0.0, "mean_absolute_difference_in_changes_between_members_as_percent_of_their_mean_size": 0.0}, "RPBE against r²SCAN+rVV10": {"on_each_member's_sign": {"agree": 1, "disagree": 0, "too_close_to_tell": 1}, "on_each_pair's_order": {"agree": 1, "disagree": 0}, "mean_difference": 0.005, "mean_absolute_difference_as_percent_of_the_mean_size": 13.6, "mean_absolute_difference_in_changes_between_members_as_percent_of_their_mean_size": 16.7}}}]}